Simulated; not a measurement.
{"formula": "Cd4ZnSe5", "space_group": "R3m", "property": "point defect", "of": {"defect": "interstitial H"}, "method": {"name": "HSE06 supercell at one k-point, with the atoms held where r²SCAN+rVV10 left them after a search in PBEsol, and corrected for its size", "program": "VASP 6.6.1, with our DFT code for the band gap and the permittivities, and pydefect 0.10.1 for the correction", "known_error": "Hydrogen's levels were 0.09 eV from measured ones on average in eight semiconductors."}, "notes": ["Charges from +1 to −1 were calculated, in a supercell of 70 atoms whose images lie 11.2 Å apart. There, at one mean-value k-point, away from Γ, VASP relaxed eleven defect structures with PBEsol, and then, with r²SCAN+rVV10, the best at each charge that the defect held. A relaxation stops, often at its first step in the second functional, once it is predicted to gain under 4 meV more in the first or 8 meV in the second, and that gain is counted. One that runs out of steps may have up to 50 meV left. The size correction (after Kumagai and Oba) uses a static permittivity of 9.7 to 10.1 by axis.", "Only its likeliest places were calculated, so a lower one may have been missed. Only the nearest neighbours are listed, so longer bonds may be left out."], "caution": "Some of these results are doubtful; see the notes after them.", "values": {"host_band_gap_eV": 1.57, "stable_charges": [1, -1], "further_charges_may_be_stable": true, "transition_levels": [{"charges": "+1/-1", "above_valence_band_eV": 1.47, "below_conduction_band_eV": 0.1}]}, "structure": {"cell": {"a": 4.24, "c": 52.336}, "sites": [["Cd", "3a", 0, 0, 0], ["Cd", "3a", 0, 0, 0.1965], ["Cd", "3a", 0, 0, 0.4018], ["Cd", "3a", 0, 0, 0.5983], ["Zn", "3a", 0, 0, 0.7986], ["Se", "3a", 0, 0, 0.0503], ["Se", "3a", 0, 0, 0.2468], ["Se", "3a", 0, 0, 0.4523], ["Se", "3a", 0, 0, 0.6485], ["Se", "3a", 0, 0, 0.8452]], "relaxed_in": "r²SCAN+rVV10", "starting_structure": "a calculated one from the Alexandria database"}, "ground_state": {"method": "r²SCAN+rVV10", "program": "our DFT code", "energy_above_hull_meV_per_atom": 18, "magnetic_order": "none"}, "notes_on_the_results": {"notes": ["VASP then ran HSE06 on three of the defect's structures and on the perfect cell, with the atoms held. Those are the states that were stable in r²SCAN or might become so, and the hybrid hasn't tested any other charge. The valence-band top is the perfect cell's highest level, moved by r²SCAN's step from its k-point to the true top, and the gap of 1.6 eV is HSE06's by our DFT code.", "As the Fermi level rises through the gap, the defect's charge goes from +1 to −1. (+1/−1) lies 1.47 eV above the valence-band top and 0.10 eV below the conduction-band bottom. It takes more than one electron at once, but there the charge 0 lies 0.08 eV higher by a hydrogen-like estimate, so near that a negative U isn't shown.", "Counting from the valence-band top, the study from r²SCAN+rVV10's energies, in the same gap, has (+1/−1) at 1.26 eV.", "At a charge of +1, it has 1 Se at 1.49 Å, and one Cd atom has moved 0.7 Å away from it. At a charge of −1, it has 1 Zn at 1.66 Å.", "The level (+1/−1) lies so near the conduction-band bottom that the charge −1 may not be stable.", "The remaining notes are on the crystal's structure and ground state.", "At its size, the gap in r²SCAN+rVV10 is typically 20 to 40% too narrow, by our tests, and can be under half the real one."]}, "run_times": {"this_property": ["Our DFT code, r²SCAN single point, 2 runs (10 atoms): 15 s (49 k-points) and 31 s (169 k-points) on 4 vCPUs (AMD EPYC).", "Our DFT code, r²SCAN single point with band energies, 2 runs (10 atoms, 49 k-points): 15 s (bands at 3 k-points) and 25 s (bands at 28 k-points) on 4 vCPUs (AMD EPYC).", "Our DFT code, HSE06 single point (10 atoms, 64 k-points): 83 s on 16 vCPUs (Intel Xeon).", "Our DFT code, r²SCAN single point with band energies (10 atoms, 100 k-points, bands at 4 k-points): 15 s on 4 vCPUs (Intel Xeon 6975P-C).", "Our DFT code, r²SCAN DFPT Γ-point phonons, permittivity and Born charges with their ground state (10 atoms, 100 k-points, 200-point k-mesh for the density and further k-points of its own for the field's response): 6.9 min on 4 vCPUs (Intel Xeon Platinum 8488C).", "pydefect, finite-size charge corrections, 17 runs: 2 to 4 s each on 4 vCPUs, summing to 39 s.", "Its runs, timed or not, include those on the perfect crystal, and the semilocal search for the defect's structures."]}}